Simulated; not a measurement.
{"formula": "Ta2Mn3Ge", "space_group": "P6_3/mmc", "property": "electric field gradients and quadrupole couplings", "method": {"name": "r²SCAN", "program": "dft", "known_error": "In our tests on 74 crystals, none a known magnet or with a U, 83 quadrupole couplings lay typically 10% from the measured ones, but small ones can be far off, and in four salts with nearly degenerate d orbitals Fe's Mössbauer splittings were mostly 1.6 to 3 times too large."}, "notes": ["The gradients are for atoms at rest. Vzz is the tensor's principal value of largest size. A coupling is the size of eQVzz/h, for the isotope's tabulated quadrupole moment Q (Stone, IAEA, INDC(NDS)-0833, 2021).", "Spin–orbit coupling is left out, which can move the gradients at and beside Ta. In our tests it moved some heavy elements' by next to nothing, and Bi's in Bi₂Se₃ by over half.", "The gradients are those of the magnetic state, whose order, uneven filling of the orbitals or slight distortion can give a site a gradient or an asymmetry that the structure's symmetry forbids. Where it makes a site's atoms differ, the largest is given. An NQR line leaves out the hyperfine field of that order, which would split it.", "The remaining notes are on the crystal's structure and ground state.", "r²SCAN can give a metal moments that are too large, or that the real one lacks, and can choose the wrong order."], "caution": "Some of these results are doubtful; see the notes after them.", "structure": {"cell": {"a": 4.943, "c": 7.903}, "sites": [["Ta", "4f", "1/3", "2/3", 0.0651], ["Mn", "6h", 0.8279, 0.6558, 0.25], ["Ge", "2a", 0, 0, 0]], "relaxed_in": "r²SCAN", "starting_structure": "a calculated one, made by putting other elements into a structure from the Materials Project or the Crystallography Open Database and relaxing it with the learned potential PET-OMat"}, "values": {"sites": {"Ta": {"Vzz_1e21_V_per_m2": -4.83, "asymmetry": 0.0, "isotope": "181Ta", "quadrupole_coupling_size_MHz": 370, "highest_NQR_line_MHz": 79.3}, "Mn": {"Vzz_1e21_V_per_m2": -3.68, "asymmetry": 0.87, "Vzz_axis": "at right angles to c", "isotope": "55Mn", "quadrupole_coupling_size_MHz": 29.4, "highest_NQR_line_MHz": 7.94}, "Ge": {"Vzz_1e21_V_per_m2": -8.75, "asymmetry": 0.0, "isotope": "73Ge", "quadrupole_coupling_size_MHz": 41.5, "highest_NQR_line_MHz": 6.91}}}, "ground_state": {"method": "r²SCAN", "program": "dft", "energy_above_hull_meV_per_atom": 0, "magnetic_order": "antiferromagnetic"}, "notes_on_the_results": {"notes": ["By Löwdin's projections, Mn's d orbitals hold 5.87 electrons, and dxy + dx²−y² − (dxz + dyz)/2 − dz² is −0.07, with z along the axis of Vzz. These counts move charge from anions to cations, so they compare only between sites with like neighbours, and to about 0.03 electron. A positive imbalance makes Vzz more positive, but uneven p orbitals, which aren't counted, often outweigh it.", "At Ta and Ge, a coarser mesh of k-points may change the gradient by up to a quarter, or by 0.04 × 10²¹ V/m² where it is small.", "Where the asymmetry is near 1, Vzz's sign and axis say little."]}, "run_times": {"this_property": ["r²SCAN single point with electric field gradients, 2 runs (12 atoms, spin-polarised): 31 s (700 k-points) and 60 s (1,352 k-points) on 16 vCPUs (AMD EPYC).", "r²SCAN single point (12 atoms, 700 k-points, spin-polarised): 36 s on 16 vCPUs (AMD EPYC).", "Together these used 34 vCPU-minutes."]}}